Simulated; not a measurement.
{"formula": "Cu5Zn2Ga2", "space_group": "C2/m", "property": "surface energy and work function", "of": {"face": "(3 1 -2)", "termination": "Cu5Zn2Ga2, with Cu5Zn2Ga2 at 2.04 Å beneath it as cut"}, "method": {"name": "r²SCAN on a slab", "program": "dft", "known_error": "In our r²SCAN tests, work functions were 0.2 eV too low on average and up to 0.7 (37 faces of 16 crystals), and five elements' mean surface energies within 21% of measurement; compounds' are untested."}, "notes": ["The surface stress is rough: in our test on one face of a metal, it went from 0.8 to 1.9 N/m with the mesh and the thickness.", "The cut breaks 17.2 Cu–Ga (2.41 to 2.72 Å), 13.8 Cu–Zn (2.42 to 2.81 Å), 12.1 Cu–Cu (2.52 to 2.88 Å), 3.4 Zn–Ga (2.70 Å) and 1.7 Zn–Zn (2.58 Å) bonds per nm², for the two new faces together.", "The slab is bare and stoichiometric. A learned potential (PET-OMat) chose its cut and starting positions, from which r²SCAN relaxed it. A reconstruction may have been missed, and no other thickness was tried."], "structure": {"cell": {"a": 12.305, "b": 4.056, "c": 4.969, "beta": 107.27}, "sites": [["Cu", "2a", 0, 0, 0], ["Cu", "4i", 0.2073, 0, 0.2888], ["Cu", "4i", 0.3893, 0, 0.066], ["Zn", "4i", 0.4146, 0, 0.6005], ["Ga", "4i", 0.1715, 0, 0.7576]], "relaxed_in": "r²SCAN", "starting_structure": "a calculated one from the Alexandria database", "slab": {"atoms": 54, "thickness_A": 12.3, "surface_cell": {"a": 6.96, "b": 8.65, "gamma": 74.2}}}, "values": {"surface_energy_J_per_m2": 1.23, "work_function_eV": 4.74, "tensile_surface_stress_averaged_over_directions_N_per_m": 2.2, "outer_atoms_move_out_from_slab_middle_A": {"Cu": {"least": -0.15, "greatest": 0.04}, "Zn": 0.06, "Ga": {"least": 0.08, "greatest": 0.2}}}, "ground_state": {"method": "r²SCAN", "program": "dft", "energy_above_hull_meV_per_atom": 45, "magnetic_order": "none"}, "run_times": {"this_property": ["The learned potential PET-OMat, first guess at the structure, which DFT may not use (9 atoms): 16 s on 4 vCPUs (AMD EPYC).", "The learned potential PET-OMat, screening and relaxations of candidate slabs, 4 runs (at most 112 atoms): from 39 s (1 face) to 5.2 min (17 faces) on 16 vCPUs, summing to 7.8 min.", "r²SCAN relaxation in a fixed cell, 3 runs (54 atoms, cell with vacuum): from 8.8 min (32 k-points, 4 steps) to 21 min (32 k-points, 5 steps) on 16 vCPUs, summing to 42 min.", "r²SCAN single point, 6 runs: from 54 s (9 atoms, 1,792 k-points) to 13 min (54 atoms, 55 k-points, cell with vacuum) on 16 vCPUs, summing to 29 min.", "Together these used 21 vCPU-hours.", "These runs were for 3 cuts of its faces together."]}}